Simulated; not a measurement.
{"formula": "Ta6NiAu", "space_group": "Pm-3", "property": "optical response and colour of a metal", "method": {"name": "r²SCAN", "program": "dft", "known_error": "In our tests on 21 metals, its reflectance near 633 nm missed the measured one by 4 percentage points in the median, but by 19 to 28 in copper, TiN and AuAl₂, and in an earlier test by 38 in VN."}, "notes": ["The spectrum is that of independent particles, without local fields or spin–orbit coupling. The free electrons' damping isn't calculated, but taken as 0.1 eV. The transitions between bands are smeared by 0.1 eV, and their lifetimes, which would smooth peaks and dips, are left out.", "A reflectance is a flat surface's at normal incidence, and the colour is that of its mirror reflection in daylight. They and ε are means over polarisations. The film is free-standing and has that mean ε, and the sunlight is AM1.5G. The sphere is far smaller than the wavelength, and a value for a range is a mean over photon energy. The dip is the lowest clear local minimum from 390 to 750 nm, and its place is only rough.", "The lowest plasmon is taken as the first energy at which ε₁ rises through zero with an ε₂ under 2, or under 5 if that zero is sharp. The strongest peak of energy loss can lie far higher. Over 8 eV ε₁ often grazes zero, so the plasmon can be many eV wide, and another zero could have counted. Its energy hasn't been tested against measurement."], "values": {"unscreened_plasma_energy_of_free_electrons_eV": 3.92, "lowest_plasmon_eV": 20.38, "interband_onset_eV": null, "reflectance_percent": {"450 nm": 65, "550 nm": 66, "633 nm": 62, "650 nm": 62}, "permittivity_at_633_nm": {"ε1": -0.68, "ε2": 34}, "dip_in_reflectance": {"wavelength_nm": 740, "reflectance_percent": 62}, "interband_ε2": {"0.5 eV": 77, "0.75 eV": 66, "1 eV": 64, "1.25 eV": 49, "1.5 eV": 38, "2 eV": 35, "3 eV": 15, "5 eV": 8.9}, "plasmonic_quality_−ε1/ε2_at_633_nm": 0.02, "colour_CIELAB": {"L*": 85, "a*": -2, "b*": 0, "C*": 2}, "sunlight_absorbed_by_an_opaque_piece_percent": 34, "daylight_through_a_10_nm_film_percent": 12, "absorption_of_a_small_sphere_in_water_um2_per_um3": {"400 to 700 nm": 11, "700 to 1350 nm": 3.3}, "mean_interband_ε2_from_800_to_2500_nm": 59}, "structure": {"cell": {"a": 5.143}, "sites": [["Ta", "6f", 0.2471, 0, 0.5], ["Ni", "1a", 0, 0, 0], ["Au", "1b", 0.5, 0.5, 0.5]], "relaxed_in": "r²SCAN", "starting_structure": "a guess, made by putting other elements into a known structure and scaling its cell"}, "ground_state": {"method": "r²SCAN", "program": "dft", "energy_above_hull_meV_per_atom": 104, "magnetic_order": "none"}, "notes_on_the_results": {"notes": ["The mean ε₁ first rises through zero at 0.63 eV, but with an ε₂ of 77 that is too damped to count as a plasmon. The lowest zero that is sharp, or has little loss, is the plasmon at 20.38 eV.", "The mean ε₂ of the transitions between bands is already over 1 at 0.3 eV, the lowest energy that is looked at, so no onset is given. A clear window, in which it stays under 1 just above the plasmon, is looked for only where the plasmon lies under 5 eV.", "The absorption of a small sphere of it in water has no strong, clear peak between 0.5 and 5 eV, but rises to 49 μm² per μm³ by 5 eV. The sphere's plasmon needs ε₁ near −3.5 and a small ε₂."]}, "run_times": {"this_property": ["r²SCAN single point with independent-particle optics (8 atoms, 432 k-points, 136 bands, k·p interpolation between the k-points): 50 s on 4 vCPUs (AMD EPYC)."]}}